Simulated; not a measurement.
{"formula": "CaCu2GeS4", "space_group": "I-42m", "property": "second-order optical susceptibility", "method": {"name": "r²SCAN perturbation theory to third order, for the electrons at low frequency with the ions held", "program": "The DFT code, with our own scripts for the figures over directions", "known_error": "In our tests on 17 crystals with gaps over 1.5 eV in r²SCAN, a main entry was typically 15% from the one measured with infrared light and at worst 3 times it, in NaNO₂, and small entries were far rougher."}, "notes": ["The response has local fields but no excitons, and keeps r²SCAN's own gap, which is about 1.6 eV on its k-mesh, though a mesh can miss the band edges.", "d is half of χ⁽²⁾, in Voigt's notation with x, y and z along a, b and c. Symmetry, and Kleinman's at low frequency, gives the entries that aren't listed, and all change sign in the inverted crystal.", "A powder's d is Kurtz and Perry's root mean square over orientations, which ignores phase matching. The largest d is a size, without its sign.", "Copper's filled 3d levels lie too high in r²SCAN, which often makes the gap far too narrow, so the electrons' response may be several times too large.", "The remaining notes are on the crystal's structure and ground state.", "r²SCAN puts Cu's and Ag's filled d levels too high, so such a compound's gap is typically 0.6 to 1.1 eV too narrow, and can close."], "values": {"powder_d_pm_per_V": 15.7, "largest_d_with_pump_and_harmonic_polarised_alike_pm_per_V": 21.5, "light_polarised_for_that_d": "at θ = 55° from z and φ = 45° from x", "d_pm_per_V": {"d14": -18.6}, "refractive_indices_for_light_polarised": {"across c": 2.608, "along c": 2.557}, "miller_ratio_pm_per_V": 0.084}, "structure": {"cell": {"a": 5.884, "c": 9.432}, "sites": [["Ca", "2a", 0, 0, 0], ["Cu", "4d", 0, 0.5, 0.25], ["Ge", "2b", 0, 0, 0.5], ["S", "8i", 0.2134, 0.2134, 0.3579]], "relaxed_in": "r²SCAN", "starting_structure": "a calculated one from the Alexandria database"}, "ground_state": {"method": "r²SCAN", "program": "dft", "energy_above_hull_meV_per_atom": 65, "magnetic_order": "none"}, "notes_on_the_results": {"notes": ["Miller's ratio is the powder's d over the cube of the mean linear susceptibility. The run bounds its own numerical error at 0.01 pm/V in an entry of d."]}, "run_times": {"this_property": ["r²SCAN DFPT Raman tensors and χ⁽²⁾ with their ground state (8 atoms, 4×4×4 k-mesh, 7×7×7 k-mesh for the density and further k-points of its own for the field's response): 2.3 min on 16 vCPUs (Intel Xeon)."]}}